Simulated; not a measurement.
{"formula": "TaVGaC", "space_group": "P6_3mc", "property": "optical response and colour of a metal", "method": {"name": "r²SCAN", "program": "dft", "known_error": "In our tests on 21 metals, its reflectance near 633 nm missed the measured one by 4 percentage points in the median, but by 19 to 28 in copper, TiN and AuAl₂, and in an earlier test by 38 in VN."}, "notes": ["The spectrum is that of independent particles, without local fields or spin–orbit coupling. The free electrons' damping isn't calculated, but taken as 0.1 eV. The transitions between bands are smeared by 0.1 eV, and their lifetimes, which would smooth peaks and dips, are left out.", "A reflectance is a flat surface's at normal incidence, and the colour is that of its mirror reflection in daylight. They and ε are means over polarisations. The film is free-standing and has that mean ε, and the sunlight is AM1.5G. The sphere is far smaller than the wavelength, and a value for a range is a mean over photon energy. The dip is the lowest clear local minimum from 390 to 750 nm, and its place is only rough.", "These are the figures of the magnetic order that is given, and can change much with that order. The plasma energy and colour can be far off if the moments are false.", "The lowest plasmon is taken as the first energy at which ε₁ rises through zero with an ε₂ under 2, or under 5 if that zero is sharp. The strongest peak of energy loss can lie far higher. Over 8 eV ε₁ often grazes zero, so the plasmon can be many eV wide, and another zero could have counted. Its energy hasn't been tested against measurement."], "caution": "The crystal's structure or ground state is in some doubt; see the notes after the results.", "values": {"unscreened_plasma_energy_of_free_electrons_eV": 4.09, "least_unscreened_plasma_energy_over_polarisations_eV": 2.75, "polarisation_of_plasmon_and_onset": "across c", "lowest_plasmon_eV": 20.29, "interband_onset_eV": null, "reflectance_percent": {"450 nm": 49, "550 nm": 46, "633 nm": 44, "650 nm": 45}, "permittivity_at_633_nm": {"ε1": 8.4, "ε2": 16}, "dip_in_reflectance": {"wavelength_nm": 630, "reflectance_percent": 44}, "interband_ε2": {"0.5 eV": 32, "0.75 eV": 32, "1 eV": 34, "1.25 eV": 24, "1.5 eV": 17, "2 eV": 16, "3 eV": 20, "5 eV": 14}, "colour_CIELAB": {"L*": 74, "a*": -2, "b*": -3, "C*": 3}, "sunlight_absorbed_by_an_opaque_piece_percent": 47, "daylight_through_a_10_nm_film_percent": 24, "width_of_hyperbolic_range_eV": 0.0, "absorption_of_a_small_sphere_in_water_um2_per_um3": {"400 to 700 nm": 11, "700 to 1350 nm": 5.8}, "mean_interband_ε2_from_800_to_2500_nm": 28}, "structure": {"cell": {"a": 3.029, "c": 13.14}, "sites": [["Ta", "2b", "1/3", "2/3", 0], ["V", "2b", "1/3", "2/3", 0.3235], ["Ga", "2b", "1/3", "2/3", 0.6682], ["C", "2a", 0, 0, 0.4022]], "relaxed_in": "r²SCAN", "starting_structure": "a calculated one from the Open Quantum Materials Database"}, "ground_state": {"method": "r²SCAN", "program": "dft", "energy_above_hull_meV_per_atom": 20, "magnetic_order": "ferromagnetic", "kind_of_order_is_decided_in_this_method": false}, "notes_on_the_results": {"notes": ["The free electrons' plasma energy is 4.09 eV (4.6 across c and 2.8 along c). The plasmon is given for light polarised across c, where the crystal conducts best. That polarisation's ε₁ first rises through zero at 0.94 eV, but with an ε₂ of 35 that is too damped to count as a plasmon. The lowest zero that is sharp, or has little loss, is the plasmon at 20.29 eV.", "Up to 8 eV, the mean ε₂ of the transitions between bands has local peaks of 34 at 1.0 eV, 21 at 2.5 eV and 15 at 5.8 eV. For light polarised across c, the ε₂ of the transitions between bands is already over 1 at 0.3 eV, the lowest energy that is looked at, so no onset is given. A clear window, in which it stays under 1 just above the plasmon, is looked for only where the plasmon lies under 5 eV.", "At 633 nm, depending on the polarisation, it reflects 43% across c and 47% along c, a contrast of 3 points by the unrounded values.", "The absorption of a small sphere of it in water has no strong, clear peak between 0.5 and 5 eV, but rises to 31 μm² per μm³ by 5 eV. The sphere's plasmon needs ε₁ near −3.5 and a small ε₂.", "From 3.05 eV to 3.66 eV, ε₁ is negative for one polarisation and positive for another, and that is the widest of several such stretches. But to count as hyperbolic it has to be larger in size than ε₂ in both, and no such range is 0.05 eV wide. Within that stretch it comes nearest at 3.21 eV, where ε is 2.0 + 18i across c and −2.0 + 18i along c.", "The remaining notes are on the crystal's structure and ground state.", "The magnetic order is undecided, since the lowest states are too close to rank with confidence. DFT often gives a metal weak moments that the real one lacks, so this one's may not be real."]}, "run_times": {"this_property": ["r²SCAN single point with independent-particle optics (8 atoms, 1,024 k-points, 99 bands, k·p interpolation between the k-points, spin-polarised): 2.3 min on 4 vCPUs (AMD EPYC)."]}}